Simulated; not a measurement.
{"formula": "RbK2Br3", "space_group": "Immm", "property": "electric field gradients and quadrupole couplings", "method": {"name": "r²SCAN+rVV10", "program": "dft", "known_error": "In our tests on 74 crystals, 83 quadrupole couplings of various elements lay typically 10% from the measured ones, and within 25% four times in five, though small ones can be far off."}, "notes": ["The gradients are for atoms at rest. Vzz is the tensor's principal value of largest size. A coupling is the size of eQVzz/h, for the isotope's tabulated quadrupole moment Q (Stone, IAEA, INDC(NDS)-0833, 2021). A site's number counts its element's sites in the structure's order.", "The remaining notes are on the crystal's structure and ground state.", "The gap of a halide in r²SCAN+rVV10 is typically 25 to 35% too narrow, by our tests."], "values": {"sites": {"Rb": {"Vzz_1e21_V_per_m2": 1.01, "asymmetry": 0.68, "isotope": "87Rb", "quadrupole_coupling_size_MHz": 3.26, "highest_NQR_line_MHz": 1.75}, "K": {"Vzz_1e21_V_per_m2": 0.26, "asymmetry": 0.78, "isotope": "39K", "quadrupole_coupling_size_MHz": 0.375, "highest_NQR_line_MHz": 0.205}, "Br1": {"Vzz_1e21_V_per_m2": -1.94, "asymmetry": 0.59, "Vzz_axis": "along b (towards a neighbouring Rb)", "isotope": "79Br", "quadrupole_coupling_size_MHz": 14.5, "highest_NQR_line_MHz": 7.64}, "Br2": {"Vzz_1e21_V_per_m2": 0.97, "asymmetry": 0.53, "Vzz_axis": "along b (towards a neighbouring K)", "isotope": "79Br", "quadrupole_coupling_size_MHz": 7.22, "highest_NQR_line_MHz": 3.78}}}, "structure": {"cell": {"a": 4.69, "b": 6.66, "c": 14.105}, "sites": [["Rb", "2a", 0, 0, 0], ["K", "4i", 0, 0, 0.3344], ["Br", "2d", 0.5, 0, 0.5], ["Br", "4j", 0.5, 0, 0.174]], "relaxed_in": "r²SCAN+rVV10", "starting_structure": "a calculated one from the Alexandria database"}, "ground_state": {"method": "r²SCAN+rVV10", "program": "dft", "energy_above_hull_meV_per_atom": 5, "magnetic_order": "none"}, "notes_on_the_results": {"notes": ["By Löwdin's projections, Br1's p orbital along the axis of Vzz holds 1.93 electrons, and the two across it 1.93 each on average; Br2's p orbital along the axis of Vzz holds 1.93 electrons, and the two across it 1.93 each on average. These counts move charge from anions to cations, so they compare only between sites with like neighbours, and to about 0.03 electron. In our tests an imbalance of under 0.2 electron followed the gradient poorly."]}, "run_times": {"this_property": ["r²SCAN+rVV10 single point with electric field gradients (6 atoms, 200 k-points): 12 s on 4 vCPUs (Intel Xeon).", "r²SCAN+rVV10 single point (6 atoms, 200 k-points): 14 s on 4 vCPUs (Intel Xeon).", "Together these used 1.7 vCPU-minutes."]}}